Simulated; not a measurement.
{"formula": "NbPt", "space_group": "Pmma", "property": "magnetic moments under pressure", "method": {"name": "r²SCAN, from cells of slightly less and more volume with the shape and atoms relaxed, at 0 K", "program": "dft", "known_error": "In our tests of r²SCAN on three strongly magnetic metals, the net moment's fall with pressure was within 12% of the measured one in two of them, but three times too small in YFe₂, and in 29 crystals whose d ln m/d ln V was 1 or more, another meta-GGA found no magnetic order in half, and typically differed by a factor of two in the rest."}, "notes": ["The values leave out spin–orbit coupling.", "The remaining notes are on the crystal's structure and ground state.", "A real form can lie above another if it is made at high pressure or temperature. DFT can also misrank two forms, as r²SCAN puts rutile above anatase, and hcp Co above bcc."], "caution": "Some of these results are doubtful; see the notes after them.", "structure": {"cell": {"a": 4.644, "b": 2.781, "c": 5.036}, "sites": [["Nb", "2e", 0.25, 0, 0.1795], ["Pt", "2f", 0.25, 0.5, 0.6727]], "relaxed_in": "r²SCAN", "starting_structure": "a calculated one from the Materials Project"}, "values": {"log_moment_slope_with_log_volume": null, "hydrostatic_bulk_modulus_GPa": 227}, "ground_state": {"method": "r²SCAN", "program": "dft", "energy_above_hull_meV_per_atom": 20, "magnetic_order": "ferromagnetic", "kind_of_order_is_decided_in_this_method": false}, "notes_on_the_results": {"notes": ["With 2% less and more volume (steps of 0.02 in ln V), and the shape and atoms relaxed, in the same magnetic order, the pressure changes by +4.48 and −4.61 GPa, which is a bulk modulus of 227 GPa. Each 1% of volume changes a by 0.40%, b by 0.26% and c by 0.34%.", "The moments are lost when squeezed, so no slope is given. From the squeezed cell to the stretched one, the integral of the spin density's size is 0.000, 0.184 and 0.198 μB per atom.", "Its elastic constants didn't settle whether the structure is mechanically stable, and these results are for it with its symmetry kept.", "The remaining notes are on the crystal's structure and ground state.", "The crystal lies 20 meV per atom above another structure of this formula, one built by analogy with a form of VPt, in space group P4/mmm.", "The magnetic order is undecided, since the lowest states are too close to rank with confidence. DFT often gives a metal weak moments that the real one lacks, so this one's may not be real."]}, "run_times": {"this_property": ["r²SCAN relaxation in a fixed cell, 11 runs (4 atoms, 3,060 k-points, spin-polarised): from 40 s (3 steps) to 3.1 min (5 steps) on 16 vCPUs, summing to 15 min."]}}